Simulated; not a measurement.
{"formula": "Sc2Pd2In", "space_group": "P4/mbm", "property": "surface energy and work function", "of": {"face": "(2 0 1)", "termination": "Pd, with Sc at 0.25 Å beneath it as cut"}, "method": {"name": "r²SCAN on a slab", "program": "dft", "known_error": "In our r²SCAN tests, work functions were 0.2 eV too low on average and up to 0.7 (37 faces of 16 crystals), and five elements' mean surface energies within 21% of measurement; compounds' are untested."}, "notes": ["The surface stress is rough: in our test on one face of a metal, it went from 0.8 to 1.9 N/m with the mesh and the thickness.", "The slab is bare and stoichiometric. A learned potential (PET-OMat) chose its cut and starting positions, from which r²SCAN relaxed it. A reconstruction may have been missed, and no other thickness was tried."], "structure": {"cell": {"a": 7.518, "c": 3.359}, "sites": [["Sc", "4g", 0.17, 0.67, 0], ["Pd", "4h", 0.3704, 0.8704, 0.5], ["In", "2b", 0, 0, 0.5]], "relaxed_in": "r²SCAN", "starting_structure": "a calculated one from the Alexandria database", "slab": {"atoms": 50, "thickness_A": 12.5, "surface_cell": {"a": 7.52, "b": 10.08, "gamma": 90.0}}}, "values": {"surface_energy_J_per_m2": 1.25, "work_function_eV": 3.82, "tensile_surface_stress_averaged_over_directions_N_per_m": 1.1, "outer_atoms_move_out_from_slab_middle_A": {"Pd": -0.21}}, "ground_state": {"method": "r²SCAN", "program": "dft", "energy_above_hull_meV_per_atom": 0, "magnetic_order": "none"}, "notes_on_the_results": {"notes": ["The cut breaks 15.8 Sc–Pd (2.71 to 2.83 Å), 10.6 Sc–In (3.26 Å), 5.3 Pd–In (2.95 Å), 5.3 Sc–Sc (3.36 Å) and 2.6 In–In (3.36 Å) bonds per nm², for the two new faces together."]}, "run_times": {"this_property": ["The learned potential PET-OMat, first guess at the structure, which DFT may not use (10 atoms): 8 s on 4 vCPUs (AMD EPYC).", "The learned potential PET-OMat, screening and relaxations of candidate slabs, 3 runs (at most 112 atoms): from 50 s (1 face) to 3.8 min (9 faces) on 16 vCPUs (AMD EPYC), summing to 5.7 min.", "r²SCAN relaxation in a fixed cell, 5 runs (cell with vacuum): from 32 s (40 atoms, 33 k-points, 4 steps) to 2.2 min (50 atoms, 20 k-points, 6 steps) on 16 vCPUs, summing to 4.7 min.", "r²SCAN single point, 9 runs: from 11 s (10 atoms, 1,224 k-points) to 82 s (20 atoms, 612 k-points) on 16 vCPUs, summing to 5.4 min.", "Together these used 4.2 vCPU-hours.", "These runs were for 5 cuts of its faces together."]}}